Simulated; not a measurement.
{"title": "Br₂ breaking its Br–Br bond, on bare α-Al₂O₃(0001)", "sort": "an etchant's dissociation", "process": "chemical etching, by neutral molecules or atoms in a vacuum, with no ions, light or solvent", "equation": "the surface + Br₂(g) → Br (on 1 Al) + Br (on 1 O), with the surface's O91–Al140 formed", "notation": "A star marks an atom that is bound to the rest of the solid, a dot a dangling bond, and (g) one molecule or atom in the gas.", "surface": "bare α-Al₂O₃(0001).", "molecules": ["Br₂, bromine"], "series": [{"series": "A molecule breaks one of its bonds on a bare surface (the surface: bare α-Al₂O₃(0001))", "what_changes": "the etchant", "here": "Br₂"}, {"series": "A molecule breaks one of its bonds on a bare surface (the etchant: Br₂)", "what_changes": "the surface and its site", "here": "bare α-Al₂O₃(0001)"}], "method": {"slab": "The slab was cut from the bulk crystal, with 4 Al–O₃–Al layers, of which the lowest is held. Its back is bare and relaxed. For this record DFT relaxed all but the 35 held atoms of the slab's 140 (Al₅₆O₈₄), in a periodic cell of 12.58 by 12.58 Å at 120° (1.37 nm²) that is 25 Å high. The cell's sides and the held atoms' places were set beforehand, with our DFT code, another plane-wave PAW code.", "dft": "Plane-wave PAW DFT in VASP 6.6.1, with a cutoff of 500 eV, the Γ point alone, Gaussian smearing of 0.01 eV and a dipole correction. Each gas is one molecule in a box, at the same cutoff. The PAW datasets are VASP's Al, Br_GW and O_GW_new, whose projectors are applied in real space on slabs. Structures were converged on r²SCAN+rVV10's own forces, to 0.03 eV/Å unless a doubt says otherwise, by our optimiser, in which a learned potential only chooses the next point. Each energy is then a single point from a fresh start, with its total moment held at a whole number. Where a closed shell on a slab had orbitals that polarise easily, or a narrow gap, a start with opposed moments was tried too, and a triplet if that won, if the gap was narrow or, in r²SCAN+rVV10, if one atom had filled and empty levels close together. A molecule with a small gap was tried at other total moments. Other methods began from r²SCAN+rVV10's moments, and on a slab kept an open shell's total. The lowest state is given, and that search can miss a lower one. The values in HSE06-D3(BJ), rev-vdW-DF2 and RPBE are such single points on r²SCAN+rVV10's structures, and not those methods' own minima or saddles. RPBE has no dispersion term, so can put a state that dispersion binds, as it does a large adsorbed molecule, far too high. The values on a finer k-mesh are single points on the same structures. Short launches in RPBE start each run, seed its spins, and print the charges of r²SCAN+rVV10's orbitals, which they then hold still. Their energies and forces, of which VASP can warn, aren't used. HSE06's exact exchange is on VASP's coarser grid (PRECFOCK = Fast), which by an estimate puts about 1% of such cases off by 0.02 to 0.05 eV, or over 10% of a small value.", "search": "Paths were searched with the potential PET-MAD (PET-MAD-S 1.6, learned from r²SCAN without spin), with D3(BJ) added. From 2 choices of reacting atoms it relaxed 112 poses with the bonds half made, tried to climb from 20 of them to saddles, and drove the bonds from 10 other starts, and found 10 paths, repeats included. 4 of the lowest paths were then tried in DFT. The record gives one that runs downhill from the gas if there is one, and otherwise the lowest, preferring those without side reactions. Each saddle has a negative curvature in DFT, and was followed down on both sides. A lower path, or another reaction altogether, may exist. Any barrier between the gas and the path's start wasn't searched for in DFT. Beside those counts, a second search from 35 new starts, with another learned potential, offered DFT two further paths. The lowest product was also sought by a second search, from new starts.", "zero_point_terms": "They are harmonic, from the vibrations of 8 atoms at and around the reacting bonds, with all the others held. DFT's are from central differences of 0.03 Å, which soften the turning of an X–H, so that a free H₂'s or HF's reads up to about 200i cm⁻¹. "}, "known_errors": ["This sort of step hasn't been checked against measurements. Where 17 saddles from the same search were set against experiments, mostly for small molecules on silicon and metals, r²SCAN+rVV10's energy from the gas was off by 0.38 eV on average (70% of their mean size), and too low in 16. These checks, and any counts of repeated searches, are from calculations in our DFT code, another code. The quickest 26 of 28 steps that were searched afresh in both codes had the same sort of outcome, though in one a search found only a part of the path. Their r²SCAN+rVV10 barriers and other energies differed by a mean 0.018 eV (under 2%), and by at most 0.05 eV but for two reaction energies (0.13 and 0.28 eV), whose searches probably found different products. The other 2 weren't compared.", "In a random 44 steps with a whole barrier, a harder search from another seed moved that by a mean 0.04 eV (3%), and lowered no highest saddle by over 0.05 eV, but in two it found only a barrier 0.3 or 0.5 eV (5 or 48%) higher. Of eight with a partial or stray path, it lowered one by 1.05 eV (75% of those barriers' mean). Of 11 with no barrier, it gave a saddle in one. ", "Energies are electronic ones, extrapolated to no smearing, with no zero-point, thermal or entropy terms and no spin–orbit coupling. They hold for this slab and coverage, and the slab's size wasn't varied for this case.", "The usual search tries only some starts, at nearby pairs of sites, so for a dissociation it can miss a much easier route, such as an attack from another side or by a farther atom."], "reacting_bonds": {"mechanism_searched": "One Br–Br bond parts. The halves were drawn towards open atoms of the surface, but are free to end anywhere, or to part further.", "site_and_mechanism": "with Br drawn to Al and Br to O", "bonds_to_break": ["Br141–Br142"], "pairs_that_the_search_drew_together": ["Al134–Br141", "O113–Br142"]}, "outcome": "Two saddles were found on the path.", "values": [{"quantity": "barrier", "definition": "The energy of saddle 2 less that of intermediate 2. It's the path's largest rise from a minimum to a later saddle. Each method takes its own largest such value, among the sound states that it calculated, so in rev-vdW-DF2 it's from the path's start to saddle 1.", "eV": {"r²SCAN+rVV10": 0.42, "HSE06-D3(BJ)": 0.37, "rev-vdW-DF2": 0.41, "RPBE": 0.62, "r²SCAN+rVV10 on a finer k-mesh": 0.42}, "agreement": "The slab's 3 methods with dispersion span 0.05 eV, or 12% of r²SCAN+rVV10's value.", "zero_point_term_to_add_eV": {"r²SCAN+rVV10": 0.0}}, {"quantity": "saddle's energy from the gas", "definition": "The energy of saddle 2 less that of the reactants apart. It's negative where the saddle lies below the gas's level. Each method takes its own largest such value, among the sound states that it calculated, so in rev-vdW-DF2 it's from the reactants apart to saddle 1.", "eV": {"r²SCAN+rVV10": -0.36, "HSE06-D3(BJ)": -0.37, "rev-vdW-DF2": -0.35, "RPBE": 0.34, "r²SCAN+rVV10 on a finer k-mesh": -0.36}, "agreement": "The slab's 3 methods with dispersion agree on the sign, and span 0.02 eV, or 6% of r²SCAN+rVV10's value. RPBE, without dispersion, has the opposite sign to r²SCAN+rVV10.", "zero_point_term_to_add_eV": {"r²SCAN+rVV10": 0.01}}, {"quantity": "reverse barrier", "definition": "The energy of saddle 2 less that of the path's end. It's the largest such rise on the way back from the path's end, as far as the lowest form of the whole adsorbed gas.", "eV": {"r²SCAN+rVV10": 0.26, "HSE06-D3(BJ)": 0.33, "rev-vdW-DF2": 0.11, "RPBE": 0.09, "r²SCAN+rVV10 on a finer k-mesh": 0.26}, "agreement": "The slab's 3 methods with dispersion span 0.22 eV, or 85% of r²SCAN+rVV10's value.", "zero_point_term_to_add_eV": {"r²SCAN+rVV10": -0.01}}, {"quantity": "adsorption energy", "definition": "The energy of intermediate 2 less that of the reactants apart. It's negative where the gas binds, before it reacts. Only places near the reacting sites were searched.", "eV": {"r²SCAN+rVV10": -0.78, "HSE06-D3(BJ)": -0.74, "rev-vdW-DF2": -0.77, "RPBE": -0.28, "r²SCAN+rVV10 on a finer k-mesh": -0.78}, "agreement": "The slab's 3 methods with dispersion agree on the sign, and span 0.04 eV, or 5% of r²SCAN+rVV10's value. RPBE, without dispersion, has the same sign as r²SCAN+rVV10.", "zero_point_term_to_add_eV": {"r²SCAN+rVV10": 0.01}}, {"quantity": "reaction energy", "definition": "The energy of the path's end less that of the reactants apart. It's negative where the step releases energy. The product is the minimum in which this path ends, and may not be the lowest.", "eV": {"r²SCAN+rVV10": -0.62, "HSE06-D3(BJ)": -0.7, "rev-vdW-DF2": -0.48, "RPBE": 0.25, "r²SCAN+rVV10 on a finer k-mesh": -0.62}, "agreement": "The slab's 3 methods with dispersion agree on the sign, and span 0.22 eV, or 35% of r²SCAN+rVV10's value. RPBE, without dispersion, has the opposite sign to r²SCAN+rVV10.", "zero_point_term_to_add_eV": {"r²SCAN+rVV10": 0.02}}], "rate_constants": {"about": "log₁₀ of rates in s⁻¹ over one saddle at one site, by harmonic transition-state theory. Each takes its method's energies, and r²SCAN+rVV10's quantum vibrations of the atoms that the zero-point terms cover, with those under 50 cm⁻¹ raised to that. The spread is that of the methods with dispersion. It isn't the whole error, since tunnelling, other paths, anharmonic motion and the other atoms' entropy are left out. None is given where a barrier is too low for the theory, or from a molecule that the method binds by under 3kT. They haven't been checked against measurements, and aren't rates of growth or etching.", "tables": [{"of": "From the gas over saddle 2. It's for a free site and an ideal gas at 1 Torr, and holds while adsorbed molecules mostly desorb again. None is given where they would mostly fill the site.", "rates": [{"celsius": 600, "log10_per_second": {"r²SCAN+rVV10": 3.7, "HSE06-D3(BJ)": 3.7, "rev-vdW-DF2": 3.8, "RPBE": -0.3}, "spread_in_decades": 0.1}]}, {"of": "From intermediate 2 over saddle 2. The molecule can desorb instead, so this doesn't rank gases by how readily they react.", "rates": [{"celsius": 25, "log10_per_second": {"r²SCAN+rVV10": 5.3, "HSE06-D3(BJ)": 6.2, "rev-vdW-DF2": 5.7, "RPBE": 1.9}, "spread_in_decades": 0.9}, {"celsius": 250, "log10_per_second": {"r²SCAN+rVV10": 8.4, "HSE06-D3(BJ)": 8.9, "rev-vdW-DF2": 8.6, "RPBE": 6.4}, "spread_in_decades": 0.5}, {"celsius": 600, "log10_per_second": {"r²SCAN+rVV10": 10.0, "HSE06-D3(BJ)": 10.3, "rev-vdW-DF2": 10.1, "RPBE": 8.8}, "spread_in_decades": 0.3}]}, {"of": "Backwards from the path's end over saddle 2. ", "rates": [{"celsius": 25, "log10_per_second": {"r²SCAN+rVV10": 8.4, "HSE06-D3(BJ)": 7.2, "rev-vdW-DF2": 10.9, "RPBE": 11.3}, "spread_in_decades": 3.7}, {"celsius": 250, "log10_per_second": {"r²SCAN+rVV10": 10.3, "HSE06-D3(BJ)": 9.6, "rev-vdW-DF2": 11.7, "RPBE": 12.0}, "spread_in_decades": 2.1}, {"celsius": 600, "log10_per_second": {"r²SCAN+rVV10": 11.3, "HSE06-D3(BJ)": 10.9, "rev-vdW-DF2": 12.2, "RPBE": 12.3}, "spread_in_decades": 1.3}]}]}, "notes": ["Where two minima follow each other on the path, the saddle between them wasn't located. They can differ in conformation or in bonding.", "In the potential, 4 of the 10 paths that were found reached the product with no saddle."], "states": {"about": "All of these are r²SCAN+rVV10's, unless a key names another method. An atom's number is its place in the cell, and a bonded neighbour is any atom within about 1.3 times the sum of the covalent radii, which at a saddle can be a mere contact. Energies count from the surface before the step, with any arriving gas far away. An imaginary wavenumber is from DFT's curvature along a direction that the optimiser's model gave, so its size is roughly a lower limit. A slab's gap and edges are those of the whole thin slab at its k-points, surface states and underside included, so they aren't the material's own. Where a molecule has no bound empty level, its LUMO is a state of its box. The dipole is the whole cell's, and is positive where its positive end is on top. Bader's charges are from VASP's smooth valence density, in basins that critic2 found, and in tests lay up to 0.23 e from those of our DFT code (about 6% of Si's, and 10% of H's). ", "in_order": [{"state": "the surface before the step", "is": "a minimum", "bonded_neighbours_Å": {"O113": "Al134 1.69, Al109 1.80, Al99 1.89", "Al134": "O121 1.69, O113 1.69, O132 1.69, Al71 3.17"}, "bader_charges_e": {"O113": -1.64, "Al134": 2.45}, "gap_eV": {"r²SCAN+rVV10": 5.36, "HSE06-D3(BJ)": 6.16}, "band_edges_from_the_vacuum_eV": {"r²SCAN+rVV10": {"highest_filled": -6.7, "lowest_empty": -1.34}, "HSE06-D3(BJ)": {"highest_filled": -7.44, "lowest_empty": -1.28}}, "dipole_e_Å": -0.02}, {"state": "the arriving gas", "is": "a molecule of Br₂", "lengths_Å": {"Br141–Br142": 2.29}, "bonded_neighbours_Å": {"Br141": "Br142 2.29", "Br142": "Br141 2.29"}, "bader_charges_e": {"Br141": 0.0, "Br142": 0.0}, "homo_lumo_gap_eV": {"r²SCAN+rVV10": 2.64, "HSE06-D3(BJ)": 3.7}}, {"state": "the path's start", "is": "a minimum", "energy_eV": -0.78, "lengths_Å": {"Br141–Br142": 2.36, "Al134–Br141": 4.25, "O113–Br142": 3.63}, "bonded_neighbours_Å": {"O113": "Al134 1.69, Al109 1.79, Al99 1.88", "Al134": "O113 1.69, O121 1.69, O132 1.73, Br142 2.50", "Br141": "Br142 2.36", "Br142": "Br141 2.36, Al134 2.50"}, "bader_charges_e": {"O113": -1.64, "Al134": 2.45, "Br141": -0.1, "Br142": -0.04, "sum over the atoms from the gas": -0.14}, "gap_eV": {"r²SCAN+rVV10": 2.4, "HSE06-D3(BJ)": 3.46}, "dipole_e_Å": -0.07, "other_bonds_since_the_reactants": "Al134–Br142 formed"}, {"state": "intermediate 1", "is": "a minimum", "energy_eV": -0.78, "lengths_Å": {"Br141–Br142": 2.36, "Al134–Br141": 4.24, "O113–Br142": 2.49}, "other_bonds_since_the_reactants": "Al134–Br142 formed"}, {"state": "saddle 1", "is": "a saddle", "energy_eV": -0.37, "lengths_Å": {"Br141–Br142": 2.31, "Al134–Br141": 3.09, "O113–Br142": 3.18}, "bonded_neighbours_Å": {"O113": "Al134 1.70, Al109 1.79, Al99 1.87", "Al134": "O121 1.70, O132 1.70, O113 1.70, Br142 2.92", "Br141": "Br142 2.31", "Br142": "Br141 2.31, Al134 2.92"}, "bader_charges_e": {"O113": -1.64, "Al134": 2.45, "Br141": -0.05, "Br142": 0.02, "sum over the atoms from the gas": -0.02}, "gap_eV": {"r²SCAN+rVV10": 1.69, "HSE06-D3(BJ)": 2.87}, "dipole_e_Å": 0.13}, {"state": "intermediate 2", "is": "a minimum", "energy_eV": -0.78, "lengths_Å": {"Br141–Br142": 2.36, "Al134–Br141": 2.5, "O113–Br142": 4.98}, "bonded_neighbours_Å": {"O113": "Al134 1.69, Al109 1.79, Al99 1.88", "Al134": "O132 1.69, O113 1.69, O121 1.73, Br141 2.50", "Br141": "Br142 2.36, Al134 2.50", "Br142": "Br141 2.36"}, "bader_charges_e": {"O113": -1.64, "Al134": 2.45, "Br141": -0.04, "Br142": -0.11, "sum over the atoms from the gas": -0.14}, "gap_eV": {"r²SCAN+rVV10": 2.44, "HSE06-D3(BJ)": 3.49}, "dipole_e_Å": -0.09}, {"state": "saddle 2", "is": "a saddle", "energy_eV": -0.36, "lengths_Å": {"Br141–Br142": 2.41, "Al134–Br141": 2.71, "O113–Br142": 2.96}, "bonded_neighbours_Å": {"O113": "Al134 1.72, Al109 1.78, Al99 1.85", "Al134": "O121 1.71, O113 1.72, O132 1.72, Br141 2.71, Br142 2.77", "Br141": "Br142 2.41, Al134 2.71", "Br142": "Br141 2.41, Al134 2.77"}, "bader_charges_e": {"O113": -1.65, "Al134": 2.46, "Br141": -0.23, "Br142": 0.08, "sum over the atoms from the gas": -0.15}, "gap_eV": {"r²SCAN+rVV10": 1.87, "HSE06-D3(BJ)": 2.92}, "dipole_e_Å": -0.13, "other_bonds_since_the_reactants": "O84–Al140, O91–Al140 and O92–Al140 formed"}, {"state": "the path's end", "is": "a minimum", "energy_eV": -0.62, "lengths_Å": {"Br141–Br142": 3.57, "Al134–Br141": 2.31, "O113–Br142": 3.17}, "bonded_neighbours_Å": {"O113": "Al134 1.77, Al109 1.79, Al99 1.83", "Al134": "O121 1.74, O132 1.77, O113 1.77, Br141 2.31", "Br141": "Al134 2.31", "Br142": "O120 1.85"}, "bader_charges_e": {"O113": -1.65, "Al134": 2.45, "Br141": -0.81, "Br142": 0.38, "sum over the atoms from the gas": -0.44}, "gap_eV": {"r²SCAN+rVV10": 2.12, "HSE06-D3(BJ)": 3.27}, "dipole_e_Å": -0.7, "other_bonds_since_the_reactants": "O84–Al140, O91–Al140, O92–Al140 and O120–Br142 formed"}]}, "structures": {"about": "Positions in Å of the reacting groups and the atoms that hold them, with the vacuum along +z. The minima and saddles are r²SCAN+rVV10's. The slab is periodic in its plane, so two bonded atoms may be printed a cell apart.", "the path's start": "Al99 2.69 0.53 11.48; Al109 3.59 3.11 11.75; O113 2.47 2.01 12.61; O120 1.52 -0.41 12.62; O121 0.63 4.24 12.61; O132 -0.37 1.54 12.59; Al134 0.93 2.61 12.98; Br141 0.50 2.45 17.20; Br142 -0.21 1.81 15.05", "saddle 1": "Al99 2.69 0.54 11.47; Al109 3.58 3.12 11.74; O113 2.46 2.02 12.59; O120 1.52 -0.41 12.64; O121 0.63 4.23 12.61; O132 -0.39 1.54 12.59; Al134 0.90 2.59 12.95; Br141 0.70 3.03 16.00; Br142 1.24 0.89 15.31", "saddle 2": "Al99 2.69 0.56 11.47; Al109 3.57 3.12 11.74; O113 2.43 2.03 12.57; O120 1.52 -0.46 12.61; O121 0.63 4.22 12.62; O132 -0.38 1.57 12.58; Al134 0.90 2.60 13.10; Br141 0.89 2.65 15.81; Br142 1.34 0.50 14.85", "the path's end": "Al99 2.71 0.60 11.43; Al109 3.54 3.11 11.77; O113 2.39 1.99 12.58; O120 1.51 -0.52 12.65; O121 0.64 4.20 12.54; O132 -0.35 1.56 12.60; Al134 0.89 2.64 13.26; Br141 0.86 2.94 15.55; Br142 1.57 -0.40 14.49"}, "run_times": ["search for the step's paths with the learned potential PET-MAD and D3(BJ) (142 atoms): 4,392 s on 16 vCPUs (AMD EPYC).", "starts for a second search with the learned potential PET-MAD and D3(BJ) (142 atoms): 420 s on 8 vCPUs (AMD EPYC).", "searches for saddles and their ends with a learned potential, and not DFT (142 atoms): 65 s on one shared H100.", "single points on a second search's paths with the learned potential PET-MAD and D3(BJ) (142 atoms): 112 s on 4 vCPUs (AMD EPYC).", "r²SCAN+rVV10 relaxation in VASP, with the learned potential PET-MAD choosing the steps, 6 runs (140 to 142 atoms): 427 to 8,875 s each on 32 vCPUs (AMD EPYC, Intel Xeon).", "r²SCAN+rVV10 single point in VASP, after a rough start in RPBE, 19 runs (140 to 142 atoms): 283 to 9,915 s each on 32 vCPUs (AMD EPYC, Intel Xeon).", "r²SCAN+rVV10 relaxation of a molecule in VASP, with the learned potential PET-MAD choosing the steps (2 atoms): 223 s on 8 vCPUs (AMD EPYC).", "r²SCAN+rVV10 single point of a molecule in VASP, after a rough start in RPBE, 2 runs (2 atoms): 90 to 199 s each on 8 vCPUs (AMD EPYC).", "r²SCAN+rVV10 search for saddles and their ends in VASP, with the learned potential PET-MAD choosing the steps (142 atoms): 48,647 s on 32 vCPUs (AMD EPYC).", "search for the lowest product with the learned potential PET-MAD and D3(BJ) (142 atoms): 528 s on 16 vCPUs (AMD EPYC).", "first guesses at the step's saddles with the learned potential PET-MAD and D3(BJ) (142 atoms): 258 s on 16 vCPUs (Intel Xeon).", "relaxations with a learned potential, and not DFT (142 atoms): 28 s on one shared H100.", "checks of the proposed structures with the learned potential PET-MAD and D3(BJ) (142 atoms): 17 s on 8 vCPUs (Intel Xeon).", "rev-vdW-DF2 single point in VASP, after a rough start in RPBE, 7 runs (140 to 142 atoms): 247 to 1,240 s each on 16 vCPUs (AMD EPYC, Intel Xeon).", "RPBE single point in VASP, after a rough start in RPBE, 7 runs (140 to 142 atoms): 225 to 769 s each on 16 vCPUs (AMD EPYC, Intel Xeon).", "HSE06-D3(BJ) single point in VASP, after a rough start in RPBE, 7 runs (140 to 142 atoms): 425 to 868 s each on 32 vCPUs (AMD EPYC, Intel Xeon).", "rev-vdW-DF2 single point of a molecule in VASP, after a rough start in RPBE (2 atoms): 129 s on 8 vCPUs (Intel Xeon).", "RPBE single point of a molecule in VASP, after a rough start in RPBE (2 atoms): 41 s on 8 vCPUs (AMD EPYC).", "HSE06-D3(BJ) single point of a molecule in VASP, after a rough start in RPBE (2 atoms): 54 s on 8 vCPUs (Intel Xeon).", "r²SCAN+rVV10 force constants by finite differences in VASP, 6 runs (140 to 142 atoms): 3,336 to 5,897 s each on 32 vCPUs (AMD EPYC).", "r²SCAN+rVV10 force constants by finite differences in VASP (2 atoms): 281 s on 8 vCPUs (AMD EPYC)."]}